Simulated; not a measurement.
{"material": "amorphous Hf₀.₉Nd₀.₁O₁.₉₅ on 4H-SiC", "family": "amorphous insulators on GaN and silicon carbide", "design": {"channel": "4H-SiC", "host": "Hf", "guest": "Nd", "share": 0.1, "nitrogen": 0}, "what": "one periodic stack of amorphous Hf₀.₉Nd₀.₁O₁.₉₅ and 4H-SiC(0001), with two interfaces", "formula": "Hf32Nd4C120H24O82Si120", "method": "Quenched from the melt with the learned potential PET-MAD, and partly relaxed in r²SCAN (our DFT code) with the channel's inner planes held. The barriers use this stack's line-up, HSE06 edges for the channel, and dielectric-dependent PBE0 edges for the vibrating glass. The channel is two mirrored halves, whose backs are capped with hydrogen and face each other across a gap.", "check_against_measurements": {"summary": "Barriers for holes were compared with 18 photoemission values from three groups, mostly of simple oxides on GaN. A change of insulator within one group's values was 0.63 eV off, against 1.03 eV for predicting no change, but among the metal oxides alone it was hardly better than predicting no change. Barriers for electrons failed the same check (1.6 eV off, no better than no change), and oxynitrides, the interface's own dipole and the other properties are unchecked.", "properties": {"barrier for holes": {"bar": "missed, with an error in a change of 0.63 eV, where 0.5 was allowed and predicting no change gives 1.03", "least_change_taken_as_resolved": "0.65 eV"}}, "failed": {"barrier for electrons": "an error in a change of 1.63 eV, against a bar of 0.50 and 1.60 for predicting no change"}}, "known_limit": "Against 12 measured cases on GaN and SiC, ten of this method's conduction edges were within about 0.8 eV, as often high as low. MgO's was about 3 eV too low, and that of an oxide of Al and Ti 1.5 eV too high. So a change in the barrier for electrons between insulators was no better than predicting none. Where our DFT code holds a lanthanide's 4f shell in the core, it uses pslibrary's PAW files with an added f projector. That projector was set by agreement with VASP, so a repeat in VASP isn't wholly independent.", "caveats": ["The learned potential treated Nd as La. DFT has Nd with its 4f shell in the core, so the edges leave out any 4f levels.", "By our own rule, a cell is partly crystallised if its cations' strongest Bragg peak is over half a perfect crystal's. Glassy ones have 0.15 to 0.4 of it, and some lie between.", "The hybrid's gaps of these glasses can miss those of real films by about 2 eV either way. Silica's is 9.9 eV against a measured 8.9 (Afanas'ev and Stesmans, 2000), and MgO's barriers on GaN are 2.3 eV for holes and 0.1 for electrons, against a measured 1.2 and 2.8 (Supardan and colleagues, 2019)."], "against_photoemission": "This very pair wasn't compared. In the check's HfO₂ on 4H-SiC, the insulator's conduction edge over the channel's valence edge is 0.23 eV above one group's measured value, and the barrier for holes is 0.57 eV above one group's measured value. This design may miss by another amount.", "quench_ps": 13.8, "partly_crystallised": false, "strongest_bragg_peak_of_the_cations": 0.221, "barriers_ev": {"electrons": 0.716, "holes": 2.271}, "r2scan_gap_at_one_k_point_ev": 3.133, "largest_force_left_ev_angstrom": 0.042, "structure_from_learned_potential": {"lattice_angstrom": [[9.228, 5.328, 0.0], [-9.228, 5.328, 0.0], [0.0, 0.0, 45.779]], "sites_fractional": [["Si", 0.9995, 0.5033, 0.5984], ["Si", 0.1694, 0.8358, 0.6002], ["Si", 0.9973, 0.0017, 0.5992], ["Si", 0.1606, 0.3319, 0.5997], ["Si", 0.3337, 0.667, 0.5987], ["Si", 0.3276, 0.1661, 0.5983], ["Si", 0.4962, 0.5011, 0.5974], ["Si", 0.6678, 0.8368, 0.5986], ["Si", 0.5, 0.0023, 0.598], ["Si", 0.666, 0.3344, 0.5973], ["Si", 0.8329, 0.6691, 0.5995], ["Si", 0.8325, 0.1706, 0.6001], ["C", 0.1675, 0.6694, 0.5855], ["C", 0.3332, 0.0025, 0.5852], ["C", 0.1634, 0.1674, 0.5852], ["C", 0.3284, 0.4981, 0.5849], ["C", 0.5, 0.8349, 0.585], ["C", 0.4965, 0.3331, 0.5848], ["C", 0.6654, 0.6684, 0.5853], ["C", 0.8329, 0.0038, 0.5853], ["C", 0.667, 0.1677, 0.5848], ["C", 0.8327, 0.5029, 0.585], ["C", 0.0013, 0.8356, 0.586], ["C", 0.9975, 0.3345, 0.5853], ["Si", 0.1668, 0.6673, 0.544], ["Si", 0.3331, 0.0003, 0.5437], ["Si", 0.1659, 0.1668, 0.5438], ["Si", 0.3319, 0.4993, 0.5437], ["Si", 0.5001, 0.8335, 0.5437], ["Si", 0.499, 0.333, 0.5435], ["Si", 0.6666, 0.6671, 0.5438], ["Si", 0.8334, 0.001, 0.5439], ["Si", 0.6671, 0.1666, 0.5436], ["Si", 0.8334, 0.5009, 0.5437], ["Si", 0.0004, 0.8337, 0.5443], ["Si", 0.9994, 0.3331, 0.5439], ["C", 0.1667, 0.5, 0.53], ["C", 0.3333, 0.8333, 0.53], ["C", 0.1667, 1.0, 0.53], ["C", 0.3333, 0.3333, 0.53], ["C", 0.5, 0.6667, 0.53], ["C", 0.5, 0.1667, 0.53], ["C", 0.6667, 0.5, 0.53], ["C", 0.8333, 0.8333, 0.53], ["C", 0.6667, 1.0, 0.53], ["C", 0.8333, 0.3333, 0.53], ["C", 0.0, 0.6667, 0.53], ["C", 0.0, 0.1667, 0.53], ["Si", 0.1667, 0.5, 0.4886], ["Si", 0.3333, 0.8333, 0.4886], ["Si", 0.1667, 1.0, 0.4886], ["Si", 0.3333, 0.3333, 0.4886], ["Si", 0.5, 0.6667, 0.4886], ["Si", 0.5, 0.1667, 0.4886], ["Si", 0.6667, 0.5, 0.4886], ["Si", 0.8333, 0.8333, 0.4886], ["Si", 0.6667, 1.0, 0.4886], ["Si", 0.8333, 0.3333, 0.4886], ["Si", 0.0, 0.6667, 0.4886], ["Si", 0.0, 0.1667, 0.4886], ["C", 0.1667, 0.6667, 0.4748], ["C", 0.3333, 0.0, 0.4748], ["C", 0.1667, 0.1667, 0.4748], ["C", 0.3333, 0.5, 0.4748], ["C", 0.5, 0.8333, 0.4748], ["C", 0.5, 0.3333, 0.4748], ["C", 0.6667, 0.6667, 0.4748], ["C", 0.8333, 0.0, 0.4748], ["C", 0.6667, 0.1667, 0.4748], ["C", 0.8333, 0.5, 0.4748], ["C", 0.0, 0.8333, 0.4748], ["C", 0.0, 0.3333, 0.4748], ["Si", 0.1667, 0.6667, 0.4336], ["Si", 0.3333, 0.0, 0.4336], ["Si", 0.1667, 0.1667, 0.4336], ["Si", 0.3333, 0.5, 0.4336], ["Si", 0.5, 0.8333, 0.4336], ["Si", 0.5, 0.3333, 0.4336], ["Si", 0.6667, 0.6667, 0.4336], ["Si", 0.8333, 0.0, 0.4336], ["Si", 0.6667, 0.1667, 0.4336], ["Si", 0.8333, 0.5, 0.4336], ["Si", 0.0, 0.8333, 0.4336], ["Si", 0.0, 0.3333, 0.4336], ["C", 1.0, 0.5, 0.42], ["C", 0.1667, 0.8333, 0.42], ["C", 0.0, 0.0, 0.42], ["C", 0.1667, 0.3333, 0.42], ["C", 0.3333, 0.6667, 0.42], ["C", 0.3333, 0.1667, 0.42], ["C", 0.5, 0.5, 0.42], ["C", 0.6667, 0.8333, 0.42], ["C", 0.5, 1.0, 0.42], ["C", 0.6667, 0.3333, 0.42], ["C", 0.8333, 0.6667, 0.42], ["C", 0.8333, 0.1667, 0.42], ["Si", 1.0, 0.5, 0.3786], ["Si", 0.1667, 0.8333, 0.3786], ["Si", 0.0, 0.0, 0.3786], ["Si", 0.1667, 0.3333, 0.3786], ["Si", 0.3333, 0.6667, 0.3786], ["Si", 0.3333, 0.1667, 0.3786], ["Si", 0.5, 0.5, 0.3786], ["Si", 0.6667, 0.8333, 0.3786], ["Si", 0.5, 1.0, 0.3786], ["Si", 0.6667, 0.3333, 0.3786], ["Si", 0.8333, 0.6667, 0.3786], ["Si", 0.8333, 0.1667, 0.3786], ["C", 0.1667, 0.6667, 0.3648], ["C", 0.3333, 0.0, 0.3648], ["C", 0.1667, 0.1667, 0.3648], ["C", 0.3333, 0.5, 0.3648], ["C", 0.5, 0.8333, 0.3648], ["C", 0.5, 0.3333, 0.3648], ["C", 0.6667, 0.6667, 0.3648], ["C", 0.8333, 0.0, 0.3648], ["C", 0.6667, 0.1667, 0.3648], ["C", 0.8333, 0.5, 0.3648], ["C", 0.0, 0.8333, 0.3648], ["C", 0.0, 0.3333, 0.3648], ["H", 0.1667, 0.6667, 0.3415], ["H", 0.3333, 0.0, 0.3415], ["H", 0.1667, 0.1667, 0.3415], ["H", 0.3333, 0.5, 0.3415], ["H", 0.5, 0.8333, 0.3415], ["H", 0.5, 0.3333, 0.3415], ["H", 0.6667, 0.6667, 0.3415], ["H", 0.8333, 0.0, 0.3415], ["H", 0.6667, 0.1667, 0.3415], ["H", 0.8333, 0.5, 0.3415], ["H", 0.0, 0.8333, 0.3415], ["H", 0.0, 0.3333, 0.3415], ["Si", 0.0045, 0.503, 0.9998], ["Si", 0.1669, 0.8368, 0.0004], ["Si", 0.9998, 0.9996, 0.9998], ["Si", 0.1679, 0.3353, 0.001], ["Si", 0.3363, 0.6723, 0.9995], ["Si", 0.3347, 0.1719, 0.9999], ["Si", 0.5001, 0.5054, 0.9986], ["Si", 0.6702, 0.8363, 0.9993], ["Si", 0.4985, 0.0028, 0.0005], ["Si", 0.6711, 0.3387, 0.0002], ["Si", 0.8364, 0.6699, 0.9976], ["Si", 0.8314, 0.1693, 0.0018], ["C", 0.1701, 0.6706, 0.0137], ["C", 0.333, 0.0045, 0.014], ["C", 0.1666, 0.1674, 0.0136], ["C", 0.334, 0.5037, 0.0132], ["C", 0.5032, 0.8369, 0.0133], ["C", 0.5021, 0.339, 0.0129], ["C", 0.6685, 0.6683, 0.0125], ["C", 0.8344, 0.0017, 0.0137], ["C", 0.6652, 0.1693, 0.0143], ["C", 0.837, 0.5048, 0.013], ["C", 0.9993, 0.8345, 0.0134], ["C", 0.0015, 0.3351, 0.0143], ["Si", 0.1674, 0.6673, 0.0549], ["Si", 0.3332, 0.0009, 0.0551], ["Si", 0.1664, 0.1663, 0.055], ["Si", 0.3336, 0.5009, 0.0548], ["Si", 0.5006, 0.8339, 0.0548], ["Si", 0.5005, 0.3346, 0.0546], ["Si", 0.6671, 0.6666, 0.0543], ["Si", 0.8334, 0.9998, 0.055], ["Si", 0.6661, 0.1671, 0.0553], ["Si", 0.834, 0.5013, 0.0546], ["Si", 0.9994, 0.8332, 0.0547], ["Si", 0.0004, 0.3338, 0.0553], ["C", 0.1667, 0.5, 0.0686], ["C", 0.3333, 0.8333, 0.0686], ["C", 0.1667, 1.0, 0.0686], ["C", 0.3333, 0.3333, 0.0686], ["C", 0.5, 0.6667, 0.0686], ["C", 0.5, 0.1667, 0.0686], ["C", 0.6667, 0.5, 0.0686], ["C", 0.8333, 0.8333, 0.0686], ["C", 0.6667, 1.0, 0.0686], ["C", 0.8333, 0.3333, 0.0686], ["C", 0.0, 0.6667, 0.0686], ["C", 0.0, 0.1667, 0.0686], ["Si", 0.1667, 0.5, 0.11], ["Si", 0.3333, 0.8333, 0.11], ["Si", 0.1667, 1.0, 0.11], ["Si", 0.3333, 0.3333, 0.11], ["Si", 0.5, 0.6667, 0.11], ["Si", 0.5, 0.1667, 0.11], ["Si", 0.6667, 0.5, 0.11], ["Si", 0.8333, 0.8333, 0.11], ["Si", 0.6667, 1.0, 0.11], ["Si", 0.8333, 0.3333, 0.11], ["Si", 0.0, 0.6667, 0.11], ["Si", 0.0, 0.1667, 0.11], ["C", 0.1667, 0.6667, 0.1238], ["C", 0.3333, 0.0, 0.1238], ["C", 0.1667, 0.1667, 0.1238], ["C", 0.3333, 0.5, 0.1238], ["C", 0.5, 0.8333, 0.1238], ["C", 0.5, 0.3333, 0.1238], ["C", 0.6667, 0.6667, 0.1238], ["C", 0.8333, 0.0, 0.1238], ["C", 0.6667, 0.1667, 0.1238], ["C", 0.8333, 0.5, 0.1238], ["C", 0.0, 0.8333, 0.1238], ["C", 0.0, 0.3333, 0.1238], ["Si", 0.1667, 0.6667, 0.165], ["Si", 0.3333, 0.0, 0.165], ["Si", 0.1667, 0.1667, 0.165], ["Si", 0.3333, 0.5, 0.165], ["Si", 0.5, 0.8333, 0.165], ["Si", 0.5, 0.3333, 0.165], ["Si", 0.6667, 0.6667, 0.165], ["Si", 0.8333, 0.0, 0.165], ["Si", 0.6667, 0.1667, 0.165], ["Si", 0.8333, 0.5, 0.165], ["Si", 0.0, 0.8333, 0.165], ["Si", 0.0, 0.3333, 0.165], ["C", 1.0, 0.5, 0.1786], ["C", 0.1667, 0.8333, 0.1786], ["C", 0.0, 0.0, 0.1786], ["C", 0.1667, 0.3333, 0.1786], ["C", 0.3333, 0.6667, 0.1786], ["C", 0.3333, 0.1667, 0.1786], ["C", 0.5, 0.5, 0.1786], ["C", 0.6667, 0.8333, 0.1786], ["C", 0.5, 1.0, 0.1786], ["C", 0.6667, 0.3333, 0.1786], ["C", 0.8333, 0.6667, 0.1786], ["C", 0.8333, 0.1667, 0.1786], ["Si", 1.0, 0.5, 0.22], ["Si", 0.1667, 0.8333, 0.22], ["Si", 0.0, 0.0, 0.22], ["Si", 0.1667, 0.3333, 0.22], ["Si", 0.3333, 0.6667, 0.22], ["Si", 0.3333, 0.1667, 0.22], ["Si", 0.5, 0.5, 0.22], ["Si", 0.6667, 0.8333, 0.22], ["Si", 0.5, 1.0, 0.22], ["Si", 0.6667, 0.3333, 0.22], ["Si", 0.8333, 0.6667, 0.22], ["Si", 0.8333, 0.1667, 0.22], ["C", 0.1667, 0.6667, 0.2338], ["C", 0.3333, 0.0, 0.2338], ["C", 0.1667, 0.1667, 0.2338], ["C", 0.3333, 0.5, 0.2338], ["C", 0.5, 0.8333, 0.2338], ["C", 0.5, 0.3333, 0.2338], ["C", 0.6667, 0.6667, 0.2338], ["C", 0.8333, 0.0, 0.2338], ["C", 0.6667, 0.1667, 0.2338], ["C", 0.8333, 0.5, 0.2338], ["C", 0.0, 0.8333, 0.2338], ["C", 0.0, 0.3333, 0.2338], ["H", 0.1667, 0.6667, 0.2572], ["H", 0.3333, 0.0, 0.2572], ["H", 0.1667, 0.1667, 0.2572], ["H", 0.3333, 0.5, 0.2572], ["H", 0.5, 0.8333, 0.2572], ["H", 0.5, 0.3333, 0.2572], ["H", 0.6667, 0.6667, 0.2572], ["H", 0.8333, 0.0, 0.2572], ["H", 0.6667, 0.1667, 0.2572], ["H", 0.8333, 0.5, 0.2572], ["H", 0.0, 0.8333, 0.2572], ["H", 0.0, 0.3333, 0.2572], ["O", 0.3469, 0.6624, 0.6339], ["Hf", 0.6618, 0.9978, 0.6618], ["O", 0.4837, 0.8399, 0.9134], ["O", 0.9798, 0.7816, 0.8977], ["O", 0.7615, 0.3209, 0.7504], ["O", 0.918, 0.9908, 0.8536], ["O", 0.9723, 0.303, 0.9111], ["O", 0.9996, 0.5002, 0.6339], ["O", 0.4926, 0.1015, 0.7407], ["O", 0.1692, 0.8382, 0.9651], ["O", 0.6671, 0.4464, 0.8314], ["O", 0.489, 0.3241, 0.9149], ["O", 0.4246, 0.4143, 0.8554], ["Hf", 0.3363, 0.344, 0.9325], ["O", 0.3658, 0.525, 0.9082], ["Hf", 0.9843, 0.175, 0.9424], ["O", 0.1906, 0.5402, 0.7438], ["O", 0.3358, 0.3589, 0.6789], ["Hf", 0.6228, 0.1453, 0.7763], ["O", 0.7101, 0.1347, 0.697], ["O", 0.17, 0.3232, 0.9647], ["Nd", 0.8825, 0.453, 0.9252], ["O", 0.0652, 0.8016, 0.8315], ["O", 0.5049, 0.003, 0.6342], ["Hf", 0.003, 0.3821, 0.6658], ["Hf", 0.1005, 0.7176, 0.8705], ["Hf", 0.5085, 0.3361, 0.6573], ["O", 0.3449, 0.1914, 0.9637], ["O", 0.8336, 0.6811, 0.6348], ["O", 0.6836, 0.7089, 0.9078], ["O", 0.9404, 0.8253, 0.7871], ["Hf", 0.5261, 0.0149, 0.8847], ["Hf", 0.7522, 0.0304, 0.8277], ["O", 0.7931, 0.2408, 0.8084], ["Hf", 0.0855, 0.7415, 0.7872], ["O", 0.2643, 0.3224, 0.7638], ["O", 0.6555, 0.439, 0.6879], ["Nd", 0.3644, 0.7754, 0.7329], ["O", 0.8265, 0.1757, 0.637], ["Hf", 0.8379, 0.8095, 0.6668], ["O", 0.9999, 0.5239, 0.7875], ["Hf", 0.7741, 0.3449, 0.8445], ["O", 0.8316, 0.1724, 0.9662], ["Hf", 0.5157, 0.1822, 0.9384], ["O", 0.591, 0.9084, 0.8571], ["O", 0.2883, 0.7777, 0.7906], ["O", 0.5612, 0.9793, 0.8054], ["Hf", 0.2923, 0.4966, 0.8655], ["O", 0.2029, 0.6181, 0.8491], ["Hf", 0.3447, 0.1848, 0.7532], ["O", 0.8482, 0.7276, 0.7069], ["Hf", 0.036, 0.9775, 0.8211], ["O", 0.4851, 0.4925, 0.6335], ["O", 0.462, 0.8539, 0.6823], ["Hf", 0.9883, 0.173, 0.8794], ["O", 0.0306, 0.6933, 0.7436], ["O", 0.2186, 0.1565, 0.7171], ["O", 0.4834, 0.2149, 0.792], ["O", 0.6742, 0.8285, 0.9633], ["Hf", 0.3361, 0.9398, 0.6679], ["O", 0.3521, 0.6891, 0.9632], ["O", 0.3307, 0.8903, 0.8604], ["O", 0.0122, 0.5004, 0.9649], ["Hf", 0.1491, 0.1544, 0.6659], ["Hf", 0.2212, 0.3746, 0.7218], ["O", 0.6815, 0.8521, 0.6346], ["Hf", 0.0636, 0.8895, 0.7238], ["O", 0.8156, 0.1805, 0.8613], ["O", 0.7996, 0.9623, 0.686], ["O", 0.1413, 0.3168, 0.6359], ["O", 0.2367, 0.8632, 0.7059], ["Hf", 0.3952, 0.8009, 0.8294], ["O", 0.3684, 0.0055, 0.9135], ["O", 0.5614, 0.1894, 0.8549], ["Nd", 0.6597, 0.6543, 0.8515], ["O", 0.002, 0.2869, 0.744], ["Hf", 0.6402, 0.2724, 0.7123], ["O", 0.1932, 0.8474, 0.6356], ["O", 0.4639, 0.153, 0.6814], ["O", 0.4824, 0.0031, 0.965], ["O", 0.4425, 0.6414, 0.8376], ["Nd", 0.0909, 0.3433, 0.7941], ["Hf", 0.4, 0.5774, 0.6671], ["O", 0.8446, 0.6804, 0.9615], ["O", 0.9923, 0.9986, 0.9634], ["O", 0.7123, 0.0159, 0.7555], ["Hf", 0.8592, 0.1028, 0.7215], ["O", 0.3162, 0.1663, 0.6353], ["Hf", 0.5247, 0.6991, 0.9335], ["O", 0.4172, 0.5693, 0.7159], ["O", 0.9948, 0.0093, 0.6352], ["O", 0.7143, 0.8279, 0.814], ["O", 0.9132, 0.5109, 0.8691], ["O", 0.6475, 0.6932, 0.7537], ["Hf", 0.7878, 0.8707, 0.7719], ["O", 0.6141, 0.6703, 0.6786], ["O", 0.1554, 0.6714, 0.9096], ["O", 0.6592, 0.1858, 0.9104], ["Hf", 0.2976, 0.819, 0.9365], ["O", 0.655, 0.3296, 0.6325], ["O", 0.0382, 0.2286, 0.6907], ["Hf", 0.8782, 0.825, 0.928], ["O", 0.9407, 0.0842, 0.7996], ["O", 0.5249, 0.3664, 0.7349], ["Hf", 0.4482, 0.2654, 0.8333], ["O", 0.4838, 0.5141, 0.9623], ["O", 0.899, 0.4146, 0.6995], ["Hf", 0.6219, 0.5792, 0.7176], ["O", 0.9332, 0.9764, 0.7383], ["O", 0.8877, 0.0131, 0.9127], ["O", 0.062, 0.947, 0.681], ["O", 0.1205, 0.3218, 0.8492], ["O", 0.2332, 0.1363, 0.8257], ["O", 0.1949, 0.9689, 0.7621], ["Hf", 0.9753, 0.4799, 0.7413], ["O", 0.1615, 0.2205, 0.9083], ["O", 0.1943, 0.5103, 0.6846], ["O", 0.6757, 0.3368, 0.9644]]}, "structure_after_r2scan": {"lattice_angstrom": [[9.228, 5.328, 0.0], [-9.228, 5.328, 0.0], [0.0, 0.0, 45.779]], "sites_fractional": [["Si", 0.9993, 0.4999, 0.5987], ["Si", 0.1693, 0.8329, 0.5999], ["Si", 0.9977, 0.9986, 0.5993], ["Si", 0.1608, 0.3288, 0.5996], ["Si", 0.3334, 0.6639, 0.5988], ["Si", 0.3281, 0.1641, 0.5981], ["Si", 0.4965, 0.4984, 0.5975], ["Si", 0.6674, 0.8327, 0.5984], ["Si", 0.4999, 0.9988, 0.598], ["Si", 0.6653, 0.3316, 0.5973], ["Si", 0.8331, 0.6658, 0.5992], ["Si", 0.8321, 0.1671, 0.5998], ["C", 0.1671, 0.6665, 0.5856], ["C", 0.3336, 0.0002, 0.5853], ["C", 0.1634, 0.1648, 0.5852], ["C", 0.3288, 0.4958, 0.585], ["C", 0.4998, 0.8319, 0.585], ["C", 0.4967, 0.3312, 0.5846], ["C", 0.6654, 0.6653, 0.5852], ["C", 0.8329, 0.0007, 0.5854], ["C", 0.6664, 0.165, 0.5849], ["C", 0.8328, 0.4998, 0.5851], ["C", 0.0013, 0.8331, 0.586], ["C", 0.9976, 0.3319, 0.5853], ["Si", 0.1667, 0.6667, 0.5441], ["Si", 0.3333, 0.0, 0.5438], ["Si", 0.1659, 0.1664, 0.5438], ["Si", 0.3319, 0.4988, 0.5438], ["Si", 0.5, 0.833, 0.5437], ["Si", 0.499, 0.3327, 0.5435], ["Si", 0.6665, 0.6665, 0.5438], ["Si", 0.8334, 0.0005, 0.5439], ["Si", 0.667, 0.1661, 0.5436], ["Si", 0.8335, 0.5003, 0.5438], ["Si", 0.0005, 0.8333, 0.5442], ["Si", 0.9994, 0.3327, 0.5439], ["C", 0.1667, 0.5, 0.53], ["C", 0.3333, 0.8333, 0.53], ["C", 0.1667, 1.0, 0.53], ["C", 0.3333, 0.3333, 0.53], ["C", 0.5, 0.6667, 0.53], ["C", 0.5, 0.1667, 0.53], ["C", 0.6667, 0.5, 0.53], ["C", 0.8333, 0.8333, 0.53], ["C", 0.6667, 1.0, 0.53], ["C", 0.8333, 0.3333, 0.53], ["C", 0.0, 0.6667, 0.53], ["C", 0.0, 0.1667, 0.53], ["Si", 0.1667, 0.5, 0.4886], ["Si", 0.3333, 0.8333, 0.4886], ["Si", 0.1667, 1.0, 0.4886], ["Si", 0.3333, 0.3333, 0.4886], ["Si", 0.5, 0.6667, 0.4886], ["Si", 0.5, 0.1667, 0.4886], ["Si", 0.6667, 0.5, 0.4886], ["Si", 0.8333, 0.8333, 0.4886], ["Si", 0.6667, 1.0, 0.4886], ["Si", 0.8333, 0.3333, 0.4886], ["Si", 0.0, 0.6667, 0.4886], ["Si", 0.0, 0.1667, 0.4886], ["C", 0.1667, 0.6667, 0.4748], ["C", 0.3333, 0.0, 0.4748], ["C", 0.1667, 0.1667, 0.4748], ["C", 0.3333, 0.5, 0.4748], ["C", 0.5, 0.8333, 0.4748], ["C", 0.5, 0.3333, 0.4748], ["C", 0.6667, 0.6667, 0.4748], ["C", 0.8333, 0.0, 0.4748], ["C", 0.6667, 0.1667, 0.4748], ["C", 0.8333, 0.5, 0.4748], ["C", 0.0, 0.8333, 0.4748], ["C", 0.0, 0.3333, 0.4748], ["Si", 0.1667, 0.6667, 0.4336], ["Si", 0.3333, 0.0, 0.4336], ["Si", 0.1667, 0.1667, 0.4336], ["Si", 0.3333, 0.5, 0.4336], ["Si", 0.5, 0.8333, 0.4336], ["Si", 0.5, 0.3333, 0.4336], ["Si", 0.6667, 0.6667, 0.4336], ["Si", 0.8333, 0.0, 0.4336], ["Si", 0.6667, 0.1667, 0.4336], ["Si", 0.8333, 0.5, 0.4336], ["Si", 0.0, 0.8333, 0.4336], ["Si", 0.0, 0.3333, 0.4336], ["C", 1.0, 0.5, 0.42], ["C", 0.1667, 0.8333, 0.42], ["C", 0.0, 0.0, 0.42], ["C", 0.1667, 0.3333, 0.42], ["C", 0.3333, 0.6667, 0.42], ["C", 0.3333, 0.1667, 0.42], ["C", 0.5, 0.5, 0.42], ["C", 0.6667, 0.8333, 0.42], ["C", 0.5, 1.0, 0.42], ["C", 0.6667, 0.3333, 0.42], ["C", 0.8333, 0.6667, 0.42], ["C", 0.8333, 0.1667, 0.42], ["Si", 1.0, 0.5, 0.3786], ["Si", 0.1667, 0.8333, 0.3786], ["Si", 0.0, 0.0, 0.3786], ["Si", 0.1667, 0.3333, 0.3786], ["Si", 0.3333, 0.6667, 0.3786], ["Si", 0.3333, 0.1667, 0.3786], ["Si", 0.5, 0.5, 0.3786], ["Si", 0.6667, 0.8333, 0.3786], ["Si", 0.5, 1.0, 0.3786], ["Si", 0.6667, 0.3333, 0.3786], ["Si", 0.8333, 0.6667, 0.3786], ["Si", 0.8333, 0.1667, 0.3786], ["C", 0.1667, 0.6667, 0.3648], ["C", 0.3333, 0.0, 0.3648], ["C", 0.1667, 0.1667, 0.3648], ["C", 0.3333, 0.5, 0.3648], ["C", 0.5, 0.8333, 0.3648], ["C", 0.5, 0.3333, 0.3648], ["C", 0.6667, 0.6667, 0.3648], ["C", 0.8333, 0.0, 0.3648], ["C", 0.6667, 0.1667, 0.3648], ["C", 0.8333, 0.5, 0.3648], ["C", 0.0, 0.8333, 0.3648], ["C", 0.0, 0.3333, 0.3648], ["H", 0.1667, 0.6667, 0.3415], ["H", 0.3333, 0.0, 0.3415], ["H", 0.1667, 0.1667, 0.3415], ["H", 0.3333, 0.5, 0.3415], ["H", 0.5, 0.8333, 0.3415], ["H", 0.5, 0.3333, 0.3415], ["H", 0.6667, 0.6667, 0.3415], ["H", 0.8333, 0.0, 0.3415], ["H", 0.6667, 0.1667, 0.3415], ["H", 0.8333, 0.5, 0.3415], ["H", 0.0, 0.8333, 0.3415], ["H", 0.0, 0.3333, 0.3415], ["Si", 0.0036, 0.501, 0.9995], ["Si", 0.1662, 0.8343, 0.0004], ["Si", 0.9994, 0.9968, 0.0001], ["Si", 0.1671, 0.3327, 0.0009], ["Si", 0.3356, 0.6694, 0.9997], ["Si", 0.3342, 0.1692, 1.0], ["Si", 0.4996, 0.5029, 0.9989], ["Si", 0.6695, 0.834, 0.9993], ["Si", 0.4978, 0.9999, 0.0006], ["Si", 0.6708, 0.336, 0.9997], ["Si", 0.8352, 0.667, 0.9979], ["Si", 0.8319, 0.1677, 0.0014], ["C", 0.1694, 0.6685, 0.0136], ["C", 0.3325, 0.0021, 0.014], ["C", 0.1664, 0.1654, 0.0136], ["C", 0.3333, 0.5012, 0.0131], ["C", 0.5027, 0.8347, 0.0133], ["C", 0.5022, 0.3368, 0.0127], ["C", 0.6678, 0.6664, 0.0126], ["C", 0.8339, 0.0001, 0.0135], ["C", 0.6653, 0.1671, 0.0139], ["C", 0.8359, 0.5021, 0.0129], ["C", 0.9989, 0.832, 0.0135], ["C", 0.0013, 0.3336, 0.0141], ["Si", 0.1672, 0.6668, 0.0548], ["Si", 0.333, 0.0005, 0.055], ["Si", 0.1664, 0.1658, 0.055], ["Si", 0.3332, 0.5004, 0.0548], ["Si", 0.5006, 0.8336, 0.0548], ["Si", 0.5007, 0.3343, 0.0545], ["Si", 0.6669, 0.6662, 0.0544], ["Si", 0.8332, 0.9995, 0.0549], ["Si", 0.6662, 0.1667, 0.0551], ["Si", 0.8337, 0.5007, 0.0544], ["Si", 0.9994, 0.8327, 0.0548], ["Si", 0.0004, 0.3335, 0.0551], ["C", 0.1667, 0.5, 0.0686], ["C", 0.3333, 0.8333, 0.0686], ["C", 0.1667, 1.0, 0.0686], ["C", 0.3333, 0.3333, 0.0686], ["C", 0.5, 0.6667, 0.0686], ["C", 0.5, 0.1667, 0.0686], ["C", 0.6667, 0.5, 0.0686], ["C", 0.8333, 0.8333, 0.0686], ["C", 0.6667, 1.0, 0.0686], ["C", 0.8333, 0.3333, 0.0686], ["C", 0.0, 0.6667, 0.0686], ["C", 0.0, 0.1667, 0.0686], ["Si", 0.1667, 0.5, 0.11], ["Si", 0.3333, 0.8333, 0.11], ["Si", 0.1667, 1.0, 0.11], ["Si", 0.3333, 0.3333, 0.11], ["Si", 0.5, 0.6667, 0.11], ["Si", 0.5, 0.1667, 0.11], ["Si", 0.6667, 0.5, 0.11], ["Si", 0.8333, 0.8333, 0.11], ["Si", 0.6667, 1.0, 0.11], ["Si", 0.8333, 0.3333, 0.11], ["Si", 0.0, 0.6667, 0.11], ["Si", 0.0, 0.1667, 0.11], ["C", 0.1667, 0.6667, 0.1238], ["C", 0.3333, 0.0, 0.1238], ["C", 0.1667, 0.1667, 0.1238], ["C", 0.3333, 0.5, 0.1238], ["C", 0.5, 0.8333, 0.1238], ["C", 0.5, 0.3333, 0.1238], ["C", 0.6667, 0.6667, 0.1238], ["C", 0.8333, 0.0, 0.1238], ["C", 0.6667, 0.1667, 0.1238], ["C", 0.8333, 0.5, 0.1238], ["C", 0.0, 0.8333, 0.1238], ["C", 0.0, 0.3333, 0.1238], ["Si", 0.1667, 0.6667, 0.165], ["Si", 0.3333, 0.0, 0.165], ["Si", 0.1667, 0.1667, 0.165], ["Si", 0.3333, 0.5, 0.165], ["Si", 0.5, 0.8333, 0.165], ["Si", 0.5, 0.3333, 0.165], ["Si", 0.6667, 0.6667, 0.165], ["Si", 0.8333, 0.0, 0.165], ["Si", 0.6667, 0.1667, 0.165], ["Si", 0.8333, 0.5, 0.165], ["Si", 0.0, 0.8333, 0.165], ["Si", 0.0, 0.3333, 0.165], ["C", 1.0, 0.5, 0.1786], ["C", 0.1667, 0.8333, 0.1786], ["C", 0.0, 0.0, 0.1786], ["C", 0.1667, 0.3333, 0.1786], ["C", 0.3333, 0.6667, 0.1786], ["C", 0.3333, 0.1667, 0.1786], ["C", 0.5, 0.5, 0.1786], ["C", 0.6667, 0.8333, 0.1786], ["C", 0.5, 1.0, 0.1786], ["C", 0.6667, 0.3333, 0.1786], ["C", 0.8333, 0.6667, 0.1786], ["C", 0.8333, 0.1667, 0.1786], ["Si", 1.0, 0.5, 0.22], ["Si", 0.1667, 0.8333, 0.22], ["Si", 0.0, 0.0, 0.22], ["Si", 0.1667, 0.3333, 0.22], ["Si", 0.3333, 0.6667, 0.22], ["Si", 0.3333, 0.1667, 0.22], ["Si", 0.5, 0.5, 0.22], ["Si", 0.6667, 0.8333, 0.22], ["Si", 0.5, 1.0, 0.22], ["Si", 0.6667, 0.3333, 0.22], ["Si", 0.8333, 0.6667, 0.22], ["Si", 0.8333, 0.1667, 0.22], ["C", 0.1667, 0.6667, 0.2338], ["C", 0.3333, 0.0, 0.2338], ["C", 0.1667, 0.1667, 0.2338], ["C", 0.3333, 0.5, 0.2338], ["C", 0.5, 0.8333, 0.2338], ["C", 0.5, 0.3333, 0.2338], ["C", 0.6667, 0.6667, 0.2338], ["C", 0.8333, 0.0, 0.2338], ["C", 0.6667, 0.1667, 0.2338], ["C", 0.8333, 0.5, 0.2338], ["C", 0.0, 0.8333, 0.2338], ["C", 0.0, 0.3333, 0.2338], ["H", 0.1667, 0.6667, 0.2572], ["H", 0.3333, 0.0, 0.2572], ["H", 0.1667, 0.1667, 0.2572], ["H", 0.3333, 0.5, 0.2572], ["H", 0.5, 0.8333, 0.2572], ["H", 0.5, 0.3333, 0.2572], ["H", 0.6667, 0.6667, 0.2572], ["H", 0.8333, 0.0, 0.2572], ["H", 0.6667, 0.1667, 0.2572], ["H", 0.8333, 0.5, 0.2572], ["H", 0.0, 0.8333, 0.2572], ["H", 0.0, 0.3333, 0.2572], ["O", 0.3452, 0.6583, 0.6341], ["Hf", 0.6657, 0.9903, 0.6612], ["O", 0.4826, 0.8324, 0.9138], ["O", 0.9776, 0.7671, 0.8981], ["O", 0.7579, 0.2979, 0.75], ["O", 0.9206, 0.9799, 0.8539], ["O", 0.9702, 0.2909, 0.9107], ["O", 0.0009, 0.4946, 0.6342], ["O", 0.4882, 0.0798, 0.7406], ["O", 0.1681, 0.835, 0.9649], ["O", 0.668, 0.4328, 0.8318], ["O", 0.4861, 0.3163, 0.9146], ["O", 0.4223, 0.3986, 0.8543], ["Hf", 0.3371, 0.3399, 0.9329], ["O", 0.3693, 0.5188, 0.9077], ["Hf", 0.9852, 0.1664, 0.9425], ["O", 0.1885, 0.5227, 0.744], ["O", 0.3385, 0.3547, 0.679], ["Hf", 0.6193, 0.1239, 0.7762], ["O", 0.7113, 0.1218, 0.6971], ["O", 0.1686, 0.3179, 0.9645], ["Nd", 0.8756, 0.4284, 0.9258], ["O", 0.0576, 0.7783, 0.8321], ["O", 0.5053, 0.9942, 0.6344], ["Hf", 0.0103, 0.3765, 0.6654], ["Hf", 0.095, 0.6978, 0.8717], ["Hf", 0.5072, 0.3288, 0.6577], ["O", 0.3443, 0.1862, 0.9637], ["O", 0.8346, 0.6738, 0.6345], ["O", 0.6836, 0.701, 0.9075], ["O", 0.9477, 0.8134, 0.7864], ["Hf", 0.5219, 0.0019, 0.8852], ["Hf", 0.7516, 0.0126, 0.8282], ["O", 0.7879, 0.2193, 0.8084], ["Hf", 0.0796, 0.7144, 0.7885], ["O", 0.2645, 0.3088, 0.7649], ["O", 0.6546, 0.4213, 0.6887], ["Nd", 0.3558, 0.7563, 0.7326], ["O", 0.8256, 0.1671, 0.6367], ["Hf", 0.8407, 0.7974, 0.6672], ["O", 0.9985, 0.4988, 0.7888], ["Hf", 0.774, 0.3289, 0.8444], ["O", 0.835, 0.1715, 0.9657], ["Hf", 0.5112, 0.1736, 0.9383], ["O", 0.5872, 0.8959, 0.8571], ["O", 0.2846, 0.7602, 0.7907], ["O", 0.5613, 0.9548, 0.8045], ["Hf", 0.2905, 0.4802, 0.8655], ["O", 0.2022, 0.603, 0.8501], ["Hf", 0.3404, 0.1696, 0.7534], ["O", 0.8504, 0.7092, 0.7066], ["Hf", 0.0344, 0.9576, 0.8217], ["O", 0.4857, 0.4876, 0.6336], ["O", 0.4632, 0.8356, 0.6824], ["Hf", 0.9897, 0.1615, 0.8792], ["O", 0.0285, 0.671, 0.7448], ["O", 0.2246, 0.1567, 0.7169], ["O", 0.4846, 0.1985, 0.7917], ["O", 0.6727, 0.8248, 0.9632], ["Hf", 0.3357, 0.9216, 0.6677], ["O", 0.3514, 0.6834, 0.9633], ["O", 0.3283, 0.877, 0.8603], ["O", 0.0109, 0.4987, 0.9646], ["Hf", 0.1507, 0.145, 0.6661], ["Hf", 0.2254, 0.3638, 0.7216], ["O", 0.6787, 0.8418, 0.6345], ["Hf", 0.0597, 0.8649, 0.7239], ["O", 0.8151, 0.1658, 0.8613], ["O", 0.8007, 0.9501, 0.6854], ["O", 0.1419, 0.3117, 0.6359], ["O", 0.2301, 0.8383, 0.7051], ["Hf", 0.3931, 0.7863, 0.8298], ["O", 0.3658, 0.9962, 0.9134], ["O", 0.5603, 0.1736, 0.8543], ["Nd", 0.6516, 0.6325, 0.8522], ["O", 0.0014, 0.2681, 0.7442], ["Hf", 0.6312, 0.25, 0.7125], ["O", 0.1932, 0.8438, 0.6355], ["O", 0.458, 0.1362, 0.6809], ["O", 0.4808, 0.9979, 0.965], ["O", 0.4413, 0.6276, 0.838], ["Nd", 0.0874, 0.3192, 0.7936], ["Hf", 0.4061, 0.5783, 0.6671], ["O", 0.8409, 0.6747, 0.9618], ["O", 0.9922, 0.9931, 0.9636], ["O", 0.7109, 0.9944, 0.7549], ["Hf", 0.8589, 0.0852, 0.7214], ["O", 0.317, 0.1648, 0.635], ["Hf", 0.5256, 0.6928, 0.9337], ["O", 0.4221, 0.5618, 0.7172], ["O", 0.9971, 0.003, 0.6354], ["O", 0.7218, 0.8097, 0.8153], ["O", 0.9089, 0.4918, 0.8707], ["O", 0.6595, 0.6724, 0.7546], ["Hf", 0.7909, 0.8546, 0.7722], ["O", 0.6185, 0.6574, 0.6792], ["O", 0.1554, 0.6602, 0.9103], ["O", 0.6564, 0.179, 0.9102], ["Hf", 0.2947, 0.81, 0.9372], ["O", 0.652, 0.3245, 0.6325], ["O", 0.0384, 0.2183, 0.6903], ["Hf", 0.8784, 0.8152, 0.9281], ["O", 0.9399, 0.0662, 0.7996], ["O", 0.5235, 0.349, 0.7354], ["Hf", 0.4488, 0.2496, 0.8328], ["O", 0.484, 0.5097, 0.9623], ["O", 0.908, 0.4051, 0.6998], ["Hf", 0.6219, 0.5624, 0.718], ["O", 0.9328, 0.9582, 0.7379], ["O", 0.8933, 0.0043, 0.9125], ["O", 0.0634, 0.9378, 0.682], ["O", 0.1197, 0.3076, 0.8478], ["O", 0.2337, 0.1143, 0.8252], ["O", 0.1963, 0.9544, 0.76], ["Hf", 0.972, 0.4572, 0.7416], ["O", 0.1647, 0.2183, 0.9078], ["O", 0.2009, 0.5039, 0.6849], ["O", 0.6747, 0.3306, 0.9637]]}, "definitions": "The barrier for holes is the channel's valence edge less the insulator's, and that for electrons is the insulator's conduction edge less the channel's. By our own rule, the glass's valence edge passes over one filled level for every 20 anions, which in oxides usually puts it 0.2 to 0.7 eV under the highest, and with nitrogen can put it further. Its conduction edge passes over up to as many empty levels that are spread over fewer than ten atoms.", "run_times": ["r²SCAN and HSE06 on the channel's crystal in our DFT code (8 atoms): 8 s on 16 vCPUs (Intel Xeon).", "melt, quench and vibrations of the glass with PET-MAD, 6 runs (106 atoms): 1,720 to 1,969 s each on 4 vCPUs (AMD EPYC).", "r²SCAN relaxation of the glass in our DFT code, 6 runs (106 atoms): 198 to 349 s each on 16 vCPUs (AMD EPYC, Intel Xeon).", "levels of the glass in our DFT code, once with HSE06 and twice with dielectric-dependent PBE0, 6 runs (106 atoms): 651 to 879 s each on 16 vCPUs (AMD EPYC, Intel Xeon).", "melt and quench of the insulator on the channel with PET-MAD, 10 runs (286 atoms): 740 to 1,681 s each on 16 vCPUs (AMD EPYC, Intel Xeon).", "r²SCAN relaxation of the stack in our DFT code, 10 runs (382 atoms): 349 to 724 s each on 16 vCPUs (AMD EPYC, Intel Xeon)."]}